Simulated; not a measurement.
{"formula": "Ag4Au5Ga", "space_group": "P-1", "property": "Bader charges", "method": {"name": "r²SCAN, with Bader's analysis of the density", "program": "our DFT code", "known_error": "In our tests on over 100 crystals, our DFT code's and VASP's mean charges of an element differed by 0.01 e in the median, and by about 0.3 e at most, in perchlorates, where our DFT code's match a calculation with all the electrons."}, "notes": ["A Bader charge is not an oxidation state: in a salt it's usually smaller, and in an alloy it also counts how the atoms share the space.", "Our own script averages the atoms' charges, and gives any maximum of the density on a bond between two like atoms of a non-metal or metalloid to those atoms.", "Electrons between the atoms, as in an electride, count as an atom's unless the density has a maximum there.", "The values leave out spin–orbit coupling."], "structure": {"cell": {"a": 4.999, "b": 5.755, "c": 6.523, "alpha": 76.69, "beta": 75.06, "gamma": 75.09}, "sites": [["Ag", "2i", 0.2049, 0.2951, 0.6013], ["Ag", "2i", 0.3958, 0.0972, 0.2021], ["Au", "1a", 0, 0, 0], ["Au", "2i", 0.1972, 0.7911, 0.6079], ["Au", "2i", 0.3914, 0.5984, 0.1982], ["Ga", "1c", 0, 0.5, 0]], "relaxed_in": "r²SCAN", "starting_structure": "a calculated one from the Alexandria database"}, "values": {"mean_charges_e": {"Ag": 0.2, "Au": -0.29, "Ga": 0.61}, "mean_basin_volumes_Å3": {"Ag": 15.7, "Au": 19.2, "Ga": 13.6}}, "ground_state": {"method": "r²SCAN", "program": "our DFT code", "energy_above_hull_meV_per_atom": 31, "magnetic_order": "none"}, "run_times": {"this_property": ["Our DFT code, r²SCAN single point with Bader charges (10 atoms, 560 k-points): 23 s on 16 vCPUs (AMD EPYC)."]}}